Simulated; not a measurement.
{"formula": "BaMnO2Br", "space_group": "Cmcm", "property": "magnetic ordering temperature, exchange couplings and magnons", "method": {"name": "r²SCAN linear response, with a classical Monte Carlo", "program": "The DFT code and UppASD 6.0.2"}, "notes": ["These values belong to the calculated collinear order, which may well not be the real one, and another order would have others.", "The spins are turned slightly, with all the electrons free to relax, and the energy is mapped on E = −Σ J e·e over pairs of unit vectors, so a positive J favours parallel spins.", "The response leaves out the U with which the crystal was relaxed.", "The model leaves out anisotropy, which can hold a collinear order against a small gain.", "The Curie–Weiss temperature is much rougher than an ordering temperature, and can have the wrong sign where couplings compete.", "A coupling's neighbours are the number of such pairs that an atom of its first site has, on average.", "With the same couplings, quantum spins S would have mean-field and Curie–Weiss temperatures (S + 1)/S times as large as these classical ones.", "The remaining notes are on the crystal's structure and ground state.", "In our tests on oxides, the gap in r²SCAN with a U missed measured ones by 0.5 eV on average, and was about as often too wide as too narrow.", "r²SCAN+U can choose the wrong magnetic order, or give one to a crystal that really has none."], "caution": "Some of these results are doubtful; see the notes after them.", "values": {"neel_temperature_K": null, "mean_field_temperature_K": 213, "curie_weiss_temperature_K": -227, "model_keeps_the_order": false, "magnon_bandwidth_meV": null, "mean_spins_with_what_they_induce_μB": {"Mn": 3.96}, "chief_couplings": [{"pair": "Mn–Mn", "distance_Å": 2.77, "neighbours": 2, "spins": "opposed", "J_meV": -28.1}, {"pair": "Mn–Mn", "distance_Å": 5.53, "neighbours": 2, "spins": "parallel", "J_meV": -0.7}, {"pair": "Mn–Mn", "distance_Å": 6.02, "neighbours": 2, "spins": "parallel", "J_meV": -0.11}, {"pair": "Mn–Mn", "distance_Å": 7.29, "neighbours": 4, "spins": "parallel", "J_meV": -0.06}]}, "structure": {"cell": {"a": 6.019, "b": 13.29, "c": 5.529}, "sites": [["Ba", "4c", 0, 0.1175, 0.25], ["Mn", "4c", 0, 0.4948, 0.25], ["O", "8e", 0.286, 0, 0], ["Br", "4c", 0, 0.7359, 0.25]], "relaxed_in": "r²SCAN+U (U = 1.7 eV on Mn)", "starting_structure": "a calculated one from the Alexandria database"}, "ground_state": {"method": "r²SCAN+U", "program": "dft", "energy_above_hull_meV_per_atom": 0, "magnetic_order": "antiferromagnetic"}, "notes_on_the_results": {"notes": ["In this calculation it is an insulator.", "All of one atom's couplings add up to: Mn +54.7 meV. In such a sum each counts as positive where it favours this order. The model fades them out between 7 and 14 Å, and each sum is of the faded ones, though the chief couplings are given whole. In the model, parallel spins lie 57 meV per spin above this order, with the structure held.", "Cooled in UppASD, the model ends in a spiral or canted state, 0.20 meV per spin below this order. That gain is 0.7% of the cooled state's energy. In that state the Mn–Mn pairs at 6.02 Å that are parallel in this order have a mean cosine of −1.00, and the Mn–Mn pairs at 7.29 Å that are parallel in this order have a mean cosine of 0.00.", "In a classical Monte Carlo (UppASD) the cooled state orders at 15 K, against 213 K in mean field. Since that state isn't the collinear order that was calculated, only the mean-field figure, which is nearly the same for both, is given as a value. Its couplings of over a twentieth of the strongest join the spins only into chains. The Monte Carlo's figure then rests on what little holds the order together, and on the shape of the sample that was simulated, so it isn't given as a value. Whether and where the real crystal orders would also depend on quantum fluctuations and on the anisotropy, which is left out.", "The response is on a k-mesh of 90 points, with a smearing of 0.05 eV.", "For Cr, Mn, Fe and Ni, r²SCAN's couplings are usually too strong (judging by Alaei et al., arXiv:2504.15764). Classical spins order too low, which partly hides that in the temperature."]}, "run_times": {"this_property": ["r²SCAN single point (10 atoms, 80 k-points, spin-polarised, light settings): 51 s on 4 vCPUs (Intel Xeon).", "r²SCAN single point with exchange couplings (10 atoms, 90 k-points, spin-polarised): 5.1 min on 16 vCPUs (Intel Xeon).", "UppASD, classical Heisenberg Monte Carlo temperature scan with the model's ground state (2 spins and 104 couplings per cell, supercells of some thousands of spins): 2.5 min on 2 vCPUs (AMD EPYC).", "Together these used 89 vCPU-minutes."]}}